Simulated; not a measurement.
{"formula": "La3InO", "space_group": "Pm-3m", "property": "optical response and colour of a metal", "method": {"name": "r²SCAN+rVV10", "program": "dft", "known_error": "In our tests on 21 metals, its reflectance near 633 nm missed the measured one by 4 percentage points in the median, but by 19 to 28 in copper, TiN and AuAl₂, and in an earlier test by 38 in VN."}, "notes": ["The spectrum is that of independent particles, without local fields or spin–orbit coupling. The free electrons' damping isn't calculated, but taken as 0.1 eV. The transitions between bands are smeared by 0.1 eV, and their lifetimes, which would smooth peaks and dips, are left out.", "A reflectance is a flat surface's at normal incidence, and the colour is that of its mirror reflection in daylight. They and ε are means over polarisations. The film is free-standing and has that mean ε, and the sunlight is AM1.5G. The sphere is far smaller than the wavelength, and a value for a range is a mean over photon energy. The dip is the lowest clear local minimum from 390 to 750 nm, and its place is only rough.", "r²SCAN+rVV10 misplaces the f levels of La, so the transitions from or to them are unreliable.", "The lowest plasmon is taken as the first energy at which ε₁ rises through zero with an ε₂ under 2, or under 5 if that zero is sharp. The strongest peak of energy loss can lie far higher."], "structure": {"cell": {"a": 5.062}, "sites": [["La", "3c", 0, 0.5, 0.5], ["In", "1a", 0, 0, 0], ["O", "1b", 0.5, 0.5, 0.5]], "relaxed_in": "r²SCAN+rVV10", "starting_structure": "a calculated one from the Alexandria database"}, "values": {"unscreened_plasma_energy_of_free_electrons_eV": 3.82, "lowest_plasmon_eV": 7.91, "interband_onset_eV": null, "reflectance_percent": {"450 nm": 62, "550 nm": 56, "633 nm": 63, "650 nm": 64}, "permittivity_at_633_nm": {"ε1": -8.6, "ε2": 19}, "dip_in_reflectance": {"wavelength_nm": 530, "reflectance_percent": 54}, "interband_ε2": {"0.5 eV": 31, "0.75 eV": 27, "1 eV": 27, "1.25 eV": 24, "1.5 eV": 29, "2 eV": 18, "3 eV": 6.3, "5 eV": 6.6}, "plasmonic_quality_−ε1/ε2_at_633_nm": 0.44, "colour_CIELAB": {"L*": 81, "a*": 5, "b*": -2, "C*": 5}, "sunlight_absorbed_by_an_opaque_piece_percent": 41, "daylight_through_a_10_nm_film_percent": 28, "absorption_of_a_small_sphere_in_water_um2_per_um3": {"400 to 700 nm": 24, "700 to 1350 nm": 4.9}, "mean_interband_ε2_from_800_to_2500_nm": 27}, "ground_state": {"method": "r²SCAN+rVV10", "program": "dft", "energy_above_hull_meV_per_atom": 0, "magnetic_order": "none"}, "notes_on_the_results": {"notes": ["The DFT code found the electrons' ground state again for the spectrum, with its own PAW datasets, at the structure that an earlier build had relaxed. The spectrum's ε₁ includes, at each photon energy, the part from the empty bands above those that are summed, and from the atoms' cores where their datasets allow that.", "The mean ε₁ first rises through zero at 0.83 eV, but with an ε₂ of 30 that is too damped to count as a plasmon. The lowest zero that is sharp, or has little loss, is the plasmon at 7.91 eV.", "Up to 8 eV, the mean ε₂ of the transitions between bands has local peaks of 30 at 1.6 eV and 8.1 at 4.6 eV. It is already over 1 at 0.3 eV, the lowest energy that is looked at, so no onset is given. A clear window, in which it stays under 1 just above the plasmon, is looked for only where the plasmon lies under 5 eV.", "Between 0.5 and 5 eV, a small sphere of it in water absorbs with its most prominent peak at 3.56 eV, where its cross-section for each volume is 64 μm² per μm³ and ε is −1.5 + 5.2i. The sphere's plasmon needs ε₁ near −3.5 and a small ε₂."]}, "run_times": {"this_property": ["r²SCAN+rVV10 single point with independent-particle optics (5 atoms, 500 k-points, 74 empty bands, k·p interpolation between the k-points): 14 s on 16 vCPUs (Intel Xeon)."]}}